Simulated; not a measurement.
{"fragment": "SiH3N(CH3)2", "formula": "SiC2H9N", "covered_by": "N(CH3)2*, 5 in the cell, or 3.7 a nm²", "face": "C54-TiSi₂(111)", "about": "Part of a network of reactions for the thermal atomic layer deposition of TiSi2 on itself. The slab was cut from the crystal at rev-vdW-DF2's lattice (a = 4.805, b = 8.267, c = 8.541 Å), and is 6.9 Å thick, with its lowest 42% of atoms held and Si outermost. In rev-vdW-DF2 it had the lowest surface energy of 26 endings of 9 low-index faces that aren't polar, each in its smallest cell, at chemical potentials midway between those of the film's equilibria with its two neighbouring solids. In rev-vdW-DF2's tests of this slab with Cl, CO and an adatom, a finer k-mesh than the energies' moved an energy of adsorption by up to 0.01 eV (1.1%), a wider cell (where the site was the same) by 0.006 eV (0.5%), and more held layers by 0.04 eV (3.5%), where the percentages are of those energies' mean size. The film is taken to be this form of the crystal, though it may grow in another, or be amorphous.", "method": "Plane-wave PAW DFT in our DFT code. rev-vdW-DF2 made the structures and vibrations, from starts that learned potentials proposed, and r²SCAN+rVV10, optB88-vdW and RPBE are single points on those structures. optB88-vdW is close kin to rev-vdW-DF2, so their agreement shows little. RPBE has no dispersion, so it binds large fragments too weakly, to the slab and to each other. A star marks what is adsorbed. Energies are electronic, with no zero-point energy unless they say so. PET-MAD ran with D3 dispersion. The slab is Ti24Si48, with its lowest 30 atoms held, in a cell of 1.36 nm² by 27.5 Å, with a dipole correction. Its k-mesh is 2×2 shifted for structures and 3×3 for energies, which are extrapolated from a Gaussian smearing of 0.2 eV. Each energy had a search for lower electronic states. rev-vdW-DF2's also tested for a magnet, and the other methods have spin only where it found one. In a bond or a structure the slab's atoms are marked (s) and the layer's (l), and z is from the slab's highest atom under the layer alone. Atoms count as bonded within 1.22 times the sum of their covalent radii plus 0.1 Å, and hollows of different stacking aren't told apart. Wavenumbers are with the slab held still, so by the reduced mass the stretch of a bond to one of its atoms is too low, by up to about half where that atom is much the lighter. The layer is held still too, so the stretch of a heavy atom's bond to one of its light atoms can be several times too low. The layer's copies are spectators, and whatever the equation names is added to them. Every structure has that same count, which stay whole on the slab but are arranged anew, and its energy is taken against the layer alone, as its own search arranged it, which needn't be the lowest way. What is added can squeeze the spectators into the rest of a small cell, which can cost more than on a wide face at this coverage. Only a metal atom that is added, bare or in a complex, may bond to spectators, and not if one of its ligands is their like. Any other bond to one counts as another species, and so as another step. Whether such a layer would form, or last at a process's temperature, isn't tested here.", "the_layer_alone_in_rev-vdW-DF2": {"copies_by_their_bonds": {"N to 1 Si and 1 Ti": 3, "N to 1 Si": 2}}, "known_errors": ["Against 9 binding energies of H, O and small molecules on Ru, Rh and Ir, derived from measurements, the mean absolute error was 0.33 eV (29% of the mean size) in rev-vdW-DF2, 0.49 (43%) in r²SCAN+rVV10, 0.33 (29%) in optB88-vdW and 0.29 (25%) in RPBE. In rev-vdW-DF2, all of them were too strong. RPBE's error is mostly that of NH₃ and two alkanes, which it binds too weakly or not at all. In rev-vdW-DF2, 7 differences between them of over 0.2 eV (0.61 on average) were 25% off, and 100% had the right sign. So rev-vdW-DF2 missed our pass mark (0.2 eV and 25%, with differences under 50% off and 85% right in sign). Trends between faces are barely tested. No measured case had a halogen, a precursor or a large ligand, or was on Mo or a compound.", "That check is of clean faces. Among spectators only two values were checked, water's binding among O on Ru and CO's barrier to burning among O on Rh (with 0.44 of a layer, against the measured 0.5), and the mean absolute error was 0.18 eV (20% of the mean size) in rev-vdW-DF2, 0.33 (37%) in r²SCAN+rVV10, 0.18 (21%) in optB88-vdW and 0.27 (30%) in RPBE. These are too few for a pass.", "A lower arrangement may exist. A fragment that is no step's reactant has seldom had such a start.", "Of 161 random states and tops on covered faces, a search twice as long from another seed found one lower by over 0.1 eV for 29 (18%), by 1.12 eV at most, and only a higher one for 25. It found one for 1 of the 2 that had none.", "In 14 random cases with no spin in the narrower cells, VASP's r²SCAN+rVV10 gave the saddles' heights over their two ends within 0.008 eV of this program's on average (1.0% of their mean size), and 0.04 eV at worst."], "search": "The learned potential PET-MAD relaxed 56 starts, and then 32 changes to the lowest. The starts brought the free molecule down onto the layer or into a hole in it, or took its poses from the clean face, so a lower form may lie behind a barrier. Some were set aside, as it bonded to a spectator (7 starts); it broke up (4 starts). Another learned potential relaxed the lowest again. DFT relaxed 5 of the proposed structures.", "reaction": "SiH3N(CH3)2(g) → SiH3N(CH3)2*", "its_energy_eV": {"covered": {"rev-vdW-DF2": -0.4, "r²SCAN+rVV10": -0.43, "optB88-vdW": -0.55, "RPBE": 0.26, "range": "0.81 eV, 198% of their mean size (0.15 eV without RPBE)", "signs": "differ, but only by RPBE's"}, "clean": {"rev-vdW-DF2": -1.03, "r²SCAN+rVV10": -1.1, "optB88-vdW": -0.96, "RPBE": -0.02}}, "rise_from_the_clean_face_eV": {"rev-vdW-DF2": 0.63, "r²SCAN+rVV10": 0.68, "optB88-vdW": 0.41, "RPBE": 0.28, "range": "0.40 eV, 80% of their mean size (0.27 eV without RPBE)", "signs": "agree"}, "in_rev-vdW-DF2": {"bonded": "it lies clear of the slab", "bonded_on_the_clean_face": "N to 1 Si; Si to 1 Si and 1 Ti; H to 1 Ti", "bonds_to_the_slab_Å": "none, and the nearest contact is 3.25 Å", "own_bonds_Å": {"C1–N5": 1.45, "N5–C6": 1.45, "N5–Si10": 1.73, "Si10–H11": 1.49, "Si10–H12": 1.49, "Si10–H13": 1.5}, "bader_charge_e": -0.01, "bader_charges_e": {"C1": 0.35, "N5": -1.45, "C6": 0.35, "Si10": 2.77}, "work_function_eV": {"the_layer_alone": 3.29, "with_it": 3.43}, "wavenumbers_cm-1": "32 42 50 57 73 91 135 164 249 270 275 365 659 668 700 891 946 949 998 1062 1090 1133 1176 1275 1397 1421 1423 1431 1451 1470 2089 2149 2161 2848 2853 2903 2911 2990 2997", "to_the_nearest_spectators_Å": ["H7–H(l) 2.48", "H8–H(l) 2.49", "N5–H(l) 2.68"], "structure_Å": "C1 0.00 0.00 3.94; H2 0.84 0.57 4.40; H3 0.12 -1.06 4.22; H4 0.10 0.08 2.84; N5 -1.30 0.49 4.35; C6 -1.56 1.86 3.93; H7 -1.45 1.93 2.83; H8 -0.85 2.59 4.38; H9 -2.58 2.16 4.19; Si10 -2.15 -0.19 5.70; H11 -3.59 0.18 5.56; H12 -1.96 -1.67 5.65; H13 -1.69 0.29 7.05; H(l) -3.78 1.54 2.10; H(l) 1.05 3.67 3.20; H(l) -2.31 -1.22 2.56"}, "notes": ["SiH3N(CH3)2* is bound differently on the clean face (N to 1 Si; Si to 1 Si and 1 Ti; H to 1 Ti), so the two faces' values are of unlike states."], "doubts": ["Some of these results are doubtful; see the notes after them."], "notes_on_the_results": {"doubts": ["In rev-vdW-DF2 1 of 5 starts of SiH3N(CH3)2* didn't stay as they were. The lowest of those bonded to a spectator, or changed or pushed off one, 0.36 eV above the given state.", "On PET-MAD 9 of 56 starts of SiH3N(CH3)2* broke up, so it may split where it reaches the slab, as most of those starts put it in a ready hole in the layer. Its state is only the lowest that stayed whole.", "In rev-vdW-DF2 1 of 5 starts of SiH3N(CH3)2* on the clean face didn't stay as they were. The lowest of those became SiH2N(CH3)2* + H*, 0.27 eV above the given state, which may be short-lived."]}, "run_times": ["a search for a fragment's layers with the learned potential PET-MAD (180 atoms): 5,243 s on 16 vCPUs (AMD EPYC).", "anneals by molecular dynamics, and relaxations with a learned potential, and not DFT (117 atoms): 127 s on one shared H100.", "relaxations with a learned potential, and not DFT, 2 runs (117 to 130 atoms): 1 to 2 s each on one shared H100.", "rev-vdW-DF2 relaxation of a slab in our DFT code, 9 runs (117 to 130 atoms): 122 to 621 s each on 16 vCPUs (AMD EPYC, Intel Xeon).", "rev-vdW-DF2 single point on a slab in our DFT code, with a search for lower electronic states, 5 runs (117 to 130 atoms): 24 to 523 s each on 16 vCPUs (AMD EPYC, Intel Xeon).", "a search for a fragment's poses with the learned potential PET-MAD (85 atoms): 1,448 s on 16 vCPUs (AMD EPYC).", "a search for a fragment's poses among spectators with the learned potential PET-MAD (130 atoms): 1,980 s on 16 vCPUs (Intel Xeon).", "r²SCAN+rVV10 single point on a slab in our DFT code, with a search for lower electronic states, 3 runs (117 to 130 atoms): 186 to 529 s each on 16 vCPUs (AMD EPYC, Intel Xeon).", "optB88-vdW single point on a slab in our DFT code, with a search for lower electronic states, 3 runs (117 to 130 atoms): 114 to 165 s each on 16 vCPUs (Intel Xeon).", "RPBE single point on a slab in our DFT code, with a search for lower electronic states, 3 runs (117 to 130 atoms): 46 to 94 s each on 16 vCPUs (AMD EPYC, Intel Xeon).", "rev-vdW-DF2 force constants of an adsorbate by finite differences in our DFT code, 3 runs (130 atoms): 452 to 986 s each on 16 vCPUs (AMD EPYC, Intel Xeon).", "rev-vdW-DF2 relaxation with a molecule's height held in our DFT code, with the learned potential PET-MAD choosing the steps, 2 runs (130 atoms): 120 to 121 s each on 16 vCPUs (AMD EPYC)."]}